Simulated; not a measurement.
{"formula": "Y3BSe2", "space_group": "Fddd", "property": "relaxed structure and formation energy", "method": {"name": "r²SCAN", "program": "dft", "known_error": "On compounds other than oxides and halides in our tests, it missed measured formation enthalpies by 0.06 eV per atom and volumes by 1.6% on average. Its competing phases and elements may have used any of our builds. Put on one zero, their energies agreed within 0.13 meV per atom in nine of ten, but about one magnetic run in fifty ended in another state."}, "notes": ["A learned potential took the relaxation's first steps, and DFT finished it. No distortion of lower symmetry was looked for, except any that an order of spins or orbitals brings, so the crystal may be unstable against one.", "The hull is built from a list of measured and predicted phases of these elements, in the same method. Most of those were relaxed by a learned potential and then loosely by DFT, which in a few left the potential's cell as it was.", "In our tests the cohesive energies of 22 transition metals missed by 0.4 eV per atom on average, and a compound carries its elements' errors in proportion.", "A label such as Y1 counts that element's sites, in the structure's order.", "Our list of phases has no other structure of this formula, so none was compared."], "caution": "Some of these results are doubtful; see the notes after them.", "values": {"formation_energy_eV_per_atom": -1.563, "energy_above_hull_meV_per_atom": 15, "cohesive_energy_eV_per_atom": 5.5, "band_gap_eV": 0.0, "states_at_fermi_level_per_eV_per_atom": 0.16, "unenhanced_sommerfeld_coefficient_mJ_per_K2_per_mol_of_atoms": 0.38, "density_g_per_cm3": 5.31, "volume_Å3_per_atom": 22.72, "magnetic_order": "none", "dimensions_of_bonding": 3, "is_polar": false, "nearest_neighbours_Å": {"Y–B": 2.64, "Y–Se": 2.85}, "neighbours": {"Y1": "2 B at 2.65 Å, 4 Se (2 at 2.85 and 2 at 2.98 Å) and 1 Y at 3.49 Å [YB₂Se₄ octahedron, angles 79 to 98°]", "Y2": "2 B at 2.64 and 2.66 Å, 4 Se at 2.88 to 3.02 Å and 1 Y at 3.48 Å [YB₂Se₄ octahedron, angles 82 to 98°]", "B": "6 Y (2 at 2.64, 2 at 2.65 and 2 at 2.66 Å)", "Se1": "6 Y (2 at 2.85, 2 at 2.93 and 2 at 2.97 Å)", "Se2": "6 Y (2 at 2.88, 2 at 2.98 and 2 at 3.02 Å)"}, "lowest_mixture_of_other_formulas": [{"formula": "Y6BSe5", "space_group": "C2/m", "share_of_atoms": 0.8, "formation_energy_eV_per_atom": -1.854, "structure_is_from": "Alexandria"}, {"formula": "YB2", "space_group": "P6/mmm", "share_of_atoms": 0.15, "formation_energy_eV_per_atom": -0.629, "structure_is_from": "the Materials Project"}, {"formula": "Y", "share_of_atoms": 0.05}], "energy_above_that_mixture_meV_per_atom": 15}, "structure": {"origin_choice": 2, "cell": {"a": 8.081, "b": 11.339, "c": 23.801}, "sites": [["Y", "16e", 0.3411, 0.125, 0.125], ["Y", "32h", 0.1098, 0.3593, 0.2147], ["B", "16g", 0.125, 0.125, 0.0412], ["Se", "16g", 0.125, 0.125, 0.3786], ["Se", "16g", 0.125, 0.125, 0.5453]], "relaxed_in": "r²SCAN", "before_relaxation": {"source": "a calculated one from the Alexandria database", "space_group": "Fddd", "origin_choice": 2, "cell": {"a": 8.095, "b": 11.347, "c": 23.817}, "sites": [["Y", "16e", 0.3408, 0.125, 0.125], ["Y", "32h", 0.1099, 0.3594, 0.2146], ["B", "16g", 0.125, 0.125, 0.0412], ["Se", "16g", 0.125, 0.125, 0.3787], ["Se", "16g", 0.125, 0.125, 0.5455]]}}, "notes_on_the_results": {"notes": ["The states at the Fermi level are averaged over about 0.1 eV. Its bands overlap so little that this average may be what gives it most of them, so they and the Sommerfeld coefficient are only rough.", "Through its 4 Se, each Y shares edges with 5 Y, and corners with 10 Y (Y–Se–Y 81 to 177°). That count leaves out B.", "The formation energy is relative to hcp Y (ferromagnetic in r²SCAN, unlike the real metal; the moments lower that metal by about 40 meV per Y atom), α-rhombohedral B and trigonal Se.", "No lower state came from starting with parallel spins.", "It has no gap, as the valence and conduction bands overlap, by at least 0.07 eV.", "Its bands, in r²SCAN, touch or overlap only slightly, and that functional can close a real gap."]}, "run_times": {"relaxation_and_ground_state": ["The learned potential PET-MAD, first guess at the structure, which DFT may not use (24 atoms): 12 s on 4 vCPUs (AMD EPYC).", "r²SCAN single point (24 atoms, 25 k-points, spin-polarised): 53 s on 4 vCPUs (Intel Xeon).", "r²SCAN single point, 4 runs (24 atoms): from 7 s (75 k-points, light settings) to 40 s (189 k-points) on 16 vCPUs, summing to 99 s.", "r²SCAN relaxation (24 atoms, 96 k-points, 5 steps): 33 s on 16 vCPUs (Intel Xeon).", "r²SCAN single point with band energies, 3 runs (24 atoms, 96 k-points): from 19 s (bands at 10 k-points) to 36 s (bands at 77 k-points) on 16 vCPUs (Intel Xeon), summing to 84 s.", "Together these used 62 vCPU-minutes."]}}